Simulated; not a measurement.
{"formula": "La5Tc2O12", "space_group": "C2/m", "property": "relaxed structure and formation energy", "method": {"name": "r²SCAN", "program": "dft", "known_error": "On oxides and halides in our tests, it missed measured formation enthalpies by 0.07 eV per atom and volumes by 1% on average. Its competing phases and elements may have used any of our builds. Put on one zero, their energies agreed within 0.13 meV per atom in nine of ten, but about one magnetic run in fifty ended in another state."}, "notes": ["A learned potential took the relaxation's first steps, and DFT finished it. No distortion of lower symmetry was looked for, except any that an order of spins or orbitals brings, so the crystal may be unstable against one.", "The hull is built from a list of measured and predicted phases of these elements, in the same method. Most of those were relaxed by a learned potential and then loosely by DFT, which in a few left the potential's cell as it was.", "In our tests the cohesive energies of 22 transition metals missed by 0.4 eV per atom on average, and a compound carries its elements' errors in proportion.", "The density takes Tc's mass number as 98.", "A label such as La1 counts that element's sites, in the structure's order.", "The formation energy is relative to double hcp La, hcp Tc and O₂ molecules.", "Our list of phases has no other structure of this formula, so none was compared.", "Technetium has no stable isotope, so this crystal is radioactive.", "Its gap is called direct or indirect in the zone of the magnetic cell, which is twice as large as the crystal's primitive cell and folds its bands.", "r²SCAN can choose the wrong magnetic order, or give one to a crystal that really has none."], "caution": "Some of these results are doubtful; see the notes after them.", "values": {"formation_energy_eV_per_atom": -3.084, "energy_above_hull_meV_per_atom": 0, "cohesive_energy_eV_per_atom": 6.57, "band_gap_eV": 0.23, "gap_is_direct": false, "least_direct_gap_eV": 0.25, "density_g_per_cm3": 6.23, "volume_Å3_per_atom": 15.18, "magnetic_order": "antiferromagnetic", "kind_of_order_is_decided_in_this_method": true, "net_moment_μB_per_formula_unit": 0.0, "dimensions_of_bonding": 3, "is_polar": false, "nearest_neighbours_Å": {"Tc–O": 1.95, "La–O": 2.41}, "neighbours": {"La1": "6 O (4 at 2.43 and 2 at 2.46 Å) [LaO₆ octahedron, angles 74 to 106°]", "La2 and La3": "7 O at 2.41 to 2.57 Å", "Tc": "6 O (2 at 1.95, 2 at 1.99 and 2 at 2.08 Å) and 1 Tc at 2.60 Å [TcO₆ octahedron, angles 76 to 98°]", "O1": "2 Tc at 1.99 Å (82° apart) and 1 La at 2.46 Å", "O2": "2 Tc at 2.08 Å (104° apart) and 2 La at 2.46 and 2.48 Å", "O3": "4 La at 2.41 to 2.45 Å", "O4": "1 Tc at 1.95 Å and 3 La (1 at 2.43, 1 at 2.56 and 1 at 2.57 Å)"}, "shortest_distances_of_other_pairs_Å": {"La–Tc": 3.51, "La–La": 3.77}, "lowest_mixture_of_other_formulas": [{"formula": "La4Tc2O11", "space_group": "P4_2/n", "share_of_atoms": 0.447, "formation_energy_eV_per_atom": -2.955, "structure_is_by_analogy": true}, {"formula": "La2TcO5", "space_group": "I4/m", "share_of_atoms": 0.421, "formation_energy_eV_per_atom": -3.009, "structure_is_by_analogy": true}, {"formula": "La2O3", "space_group": "P-3m1", "share_of_atoms": 0.132, "formation_energy_eV_per_atom": -3.683, "structure_is_from": "the Materials Project"}], "energy_above_that_mixture_meV_per_atom": -10}, "structure": {"cell": {"a": 13.032, "b": 5.869, "c": 7.917, "beta": 107.72}, "sites": [["La", "2a", 0, 0, 0], ["La", "4i", 0.3097, 0, 0.1458], ["La", "4i", 0.3127, 0, 0.6674], ["Tc", "4h", 0, 0.2219, 0.5], ["O", "4i", 0.001, 0, 0.6897], ["O", "4i", 0.4995, 0, 0.3377], ["O", "8j", 0.156, 0.2504, 0.0787], ["O", "8j", 0.1565, 0.2479, 0.5767]], "relaxed_in": "r²SCAN", "before_relaxation": {"source": "a calculated one from the Open Quantum Materials Database", "space_group": "C2/m", "cell": {"a": 13.023, "b": 5.78, "c": 7.926, "beta": 107.87}, "sites": [["La", "2a", 0, 0, 0], ["La", "4i", 0.3103, 0, 0.1468], ["La", "4i", 0.3161, 0, 0.6698], ["Tc", "4h", 0, 0.2137, 0.5], ["O", "4i", 0.0011, 0, 0.6958], ["O", "4i", 0.4988, 0, 0.3359], ["O", "8j", 0.1559, 0.2506, 0.0782], ["O", "8j", 0.1577, 0.2443, 0.5769]]}}, "notes_on_the_results": {"notes": ["Through its 6 O, La1 shares edges with 2 La, and corners with 8 La (La–O–La 120°) and 4 Tc. Through its 7 O, La2 shares edges with 7 La and 2 Tc, and corners with 3 La. Through its 7 O, La3 shares edges with 6 La and 2 Tc, and corners with 3 La and 2 Tc. Through its 6 O, Tc shares edges with 4 La and 2 Tc, and corners with 4 La.", "The relaxed crystal is itself among the listed phases, one from OQMD.", "Without a U, the gap in r²SCAN of a compound with moments on an open d shell can be several times too narrow."]}, "run_times": {"relaxation_and_ground_state": ["The learned potential PET-MAD, first guess at the structure, which DFT may not use (19 atoms): 11 s on 4 vCPUs (AMD EPYC).", "r²SCAN single point, 3 runs (19 atoms, 36 k-points, spin-polarised): 19 to 28 s each on 4 vCPUs, summing to 68 s.", "r²SCAN single point, 19 runs: from 8 s (19 atoms, 120 k-points, light settings) to 58 s (38 atoms, 60 k-points, spin-polarised, light settings) on 16 vCPUs, summing to 9.3 min.", "r²SCAN relaxation, 6 runs: from 13 s (19 atoms, 135 k-points, 8 steps) to 68 s (19 atoms, 72 k-points, spin-polarised, 10 steps) on 16 vCPUs, summing to 4.3 min.", "r²SCAN single point with band energies, 2 runs (38 atoms, 72 k-points, spin-polarised): 2.0 min (bands at 50 k-points) and 3.2 min (bands at 149 k-points) on 16 vCPUs (Intel Xeon).", "Together these used 5.1 vCPU-hours."]}}